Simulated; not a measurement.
{"formula": "LiH", "space_group": "Fm-3m", "property": "the optical frequencies, with the atoms that move in each", "method": {"name": "lattice dynamics at Γ, starting from the crystal as relaxed in PBE+D3", "program": "our DFT code", "run_in": "PBE+D3", "as_run": ["Our DFT code calculated the vibrations at Γ by perturbation theory in PBE+D3, for the relaxed crystal."], "in_general": "The harmonic frequencies at the zone centre of the primitive cell are calculated in the ground state's own method and magnetic order, for a metal or an insulator. They leave out the longitudinal shift, anharmonicity and the rest of the zone, so they can't show that a crystal is stable. Against 15 or more crystals' measurements, r²SCAN's and HSE06's highest frequency was typically 2 or 3% off, more if soft. Our DFT code gives the force constants, or VASP the forces on displaced atoms, from which our own scripts take them. The scripts impose the crystal's symmetry and the acoustic sum rule, and find the modes."}, "notes": ["Our DFT code calculated the vibrations at Γ by perturbation theory in PBE+D3, for the relaxed crystal."], "values": {"lowest_optical_vibration_at_Γ_in_cm⁻¹": 682, "highest_vibration_at_Γ_without_the_longitudinal_shift_in_cm⁻¹": 682}, "structure": {"cell": {"a": 3.878}, "sites": [["Li", "4a", 0, 0, 0], ["H", "4b", 0.5, 0.5, 0.5]], "relaxed_in": "PBE+D3", "starting_structure": "a measured one, of the deuterated compound, from the Crystallography Open Database"}, "notes_on_the_results": {"notes": ["Optical vibrations at Γ in cm⁻¹: 682 (×3). Its kinetic energy is 87% H and 13% Li. In a polar crystal these are the transverse frequencies.", "Each element's frequency in cm⁻¹, if one of its atoms moved in every primitive cell, all in step, with the other atoms held, as a root mean square over sites and directions: Li 243 and H 637. That leaves out the forces between an atom and its own copies, the nearest 2.7 Å away, so an atom that moved alone could be far faster. The root mean square of all the frequencies at Γ, with the three acoustic ones as zero, is 482 cm⁻¹."]}, "run_times": {"this_calculation": ["Our DFT code, PBE+D3 DFPT Γ-point phonons with their ground state (2 atoms, 10×10×10 k-mesh): 1 s on 4 vCPUs (Intel Xeon)."]}}